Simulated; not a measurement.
{"material": "amorphous SiO₂/largely crystalline HfO₂ with an oxide layer of 75% La and 25% Al", "family": "dipole layers between amorphous silica and largely crystalline hafnia", "design": {"dopant": "La", "codopant": "Al", "share": 25}, "added_cations_1e14_per_cm2": {"Al": 1.81, "La": 5.44}, "method": "Learned potentials made this structure. NEP89 quenched the two films, and PET-MAD relaxed them, and then, with every mass set to 25 u, melted the middle of the stack at 5000 K, held it at 3200 K for 4.5 ps, cooled it to 1400 K in 9 ps and then to 100 K, and relaxed it. r²SCAN in our DFT code at 500 eV (PAW, Γ point, dipole correction) then relaxed it for up to 12 steps, towards 0.12 eV/Å. Atoms tagged 0 stayed where the potentials put them, and those tagged 2 moved as one body. The undoped stacks' and crystalline oxides' values were calculated beforehand in our DFT code, with the same PAW files. A threshold shift is the vacuum step of a blank, which is the same stack with a layer of HfO₂, less this stack's.", "check_against_measurements": {"summary": "This method missed its check against measured shifts twice. At first, against the stack with no layer, only three of La, Al, Y, Mg and Sc had the right sign, where four were asked. The blank was brought in after that, and Ti, Ta, Sr and three lanthanides were tried, the last with Y standing in for them in the melt. Differences between layers were then 0.32 V off (root mean square), where 0.25 was allowed and predicting no change gives 0.44. Against the blank, ten of the 11 shifts were too negative, and two of the three measured as positive weren't reproduced. The most negative shift was about twice the largest reported for it, and for the four new elements with negative measured shifts, differences were no better than predicting none. So the check supports a large change's direction, and not its size. Most measured doses are unknown, and two values are inferred from abstracts. The other elements, and the gap, thickness and energy, are unchecked.", "properties": {"threshold shift": {"bar": "missed, with differences between layers 0.32 V off, where 0.25 was allowed and predicting no change gives 0.44, and two of three measured positive shifts not reproduced", "least_change_taken_as_resolved": "0.75 V"}}}, "limits": "There is no silicon channel, gate metal or fixed charge, and the layer was put at the interface by hand. The potentials have no explicit long-range electrostatics. PET-MAD's energies favour large dipoles more than r²SCAN's do, so it probably exaggerates differences between layers. The slab's free faces can set its gap. The melt's height is fixed by an assumed volume for each oxide, which the added thickness mostly repeats.", "zero_of_the_shifts": "The blank only adds HfO₂ to HfO₂, which should shift nothing, yet its vacuum step lies 0.26 ± 0.05 V from that of the stack with no layer, for an unknown cause. So the zero of these shifts is unsure by about that much, and those from the blank were mostly more negative than the measured ones.", "cells": 128, "threshold_shift_V": {"mean": -0.486, "standard_error": 0.073}, "added_thickness_angstrom": {"mean": 2.662, "standard_error": 0.022}, "slab_gap_r2SCAN_plus_HSE06_opening_eV": {"mean": 4.961, "standard_error": 0.056}, "energy_per_cation_from_crystalline_oxide_eV": {"mean": -0.36, "standard_error": 0.033}, "single_cells_shifts_V": [-1.41, -0.22, -1.0, -0.28, -1.05, -0.01, -0.93, -1.04, -0.51, 0.36, -1.16, 0.53, -1.32, -0.48, 0.02, -0.41, 0.19, -1.16, 0.7, -0.23, -1.33, 0.13, -0.35, -0.78, 0.75, 1.44, -0.53, 0.11, 0.51, -0.32, -0.32, -0.54, -0.28, -0.34, 0.97, -0.01, 0.29, -2.17, -2.08, -1.2, -1.82, 0.63, -0.63, 0.55, -1.32, -0.07, -0.29, 0.84, 1.16, 0.5, -1.52, -1.09, -2.06, 0.1, -0.13, 0.27, -1.59, -0.35, -0.31, -0.06, -0.14, -1.08, 0.29, -0.46, -1.49, 0.87, -0.93, -1.0, -0.9, -1.18, -0.38, 3.22, -0.16, -0.09, -0.76, -2.11, -0.55, -0.55, -1.08, -1.03, -1.62, -0.73, -0.74, -0.75, -0.57, -0.91, -1.67, 0.11, -0.38, -0.52, -0.26, -1.12, 0.73, -1.26, -1.22, -0.42, -2.03, -0.66, -0.47, -1.1, -0.49, -0.61, -0.97, 1.01, -0.31, -0.09, -0.89, -1.38, -1.34, -0.77, 0.13, -1.57, 0.01, 0.24, 0.19, -0.44, -0.1, -0.7, -0.17, -0.46, -0.46, -0.05, 0.32, -1.31, -2.36, -1.75, -0.05, -0.13], "report": "Means over 128 cells, each ± its standard error. Of its oxygens, 39% also bind Si and 53% Hf. Its depths have a standard deviation of 2.0 Å.\nLa: effective coordination number 5.2, with La–O bonds of 2.42 Å. Of its oxygens, 44% also bind Si and 57% Hf. Its depths have a standard deviation of 1.9 Å.\nAgainst the stack with no layer, Si–O–Si bridges change by −2.3 ± 0.2 a cell, and oxygens on just one Si by +4.6 ± 0.4. Against the blank, whose HfO₂ itself opens about two bridges, they change by −0.3 ± 0.2 and +0.5 ± 0.4.\nThickness added to the stack with no layer: +2.66 ± 0.02 Å. The melt was held 2.74 Å taller, by an assumed 37.8 Å³ for each added cation with its oxygen, so this thickness mostly repeats an input.\nGap of the whole slab: 4.96 ± 0.06 eV, against 5.09 in the blank. It is r²SCAN's mean of 3.94 eV, plus the 1.02 eV that HSE06 adds in 4 of the cells.\nIn r²SCAN the highest filled state lies 94% on O, with 24% in the two unmelted outer layers. In r²SCAN the lowest empty state lies 43% on O, 35% on Hf, 16% on La, 6% on Si, with 54% in the two unmelted outer layers. A state's shares are as our DFT code divides it among the atoms, and another division would give other shares.\nEnergy to take in a cation from Al₂O₃ (space group 167, relaxed in r²SCAN in VASP) and La₂O₃ (space group 164, relaxed in r²SCAN in VASP): −0.36 ± 0.03 eV. It includes what the fast quench leaves in the glass.\nr²SCAN's root mean square force on the melted atoms was 0.19 eV/Å before it relaxed them. The largest force left in a cell has a median of 0.10 eV/Å, and is at most 2.31.", "run_times": ["melt and quench of 2 cells with the learned potential PET-MAD, 64 runs (164 atoms): 2,437 to 4,564 s each on 4 vCPUs (AMD EPYC, Intel Xeon).", "r²SCAN relaxation in our DFT code, 128 runs (164 atoms): 139 to 1,220 s each on 16 vCPUs (AMD EPYC, Intel Xeon).", "HSE06 single point in our DFT code, 4 runs (164 atoms): 522 to 1,167 s each on 16 vCPUs (AMD EPYC, Intel Xeon)."]}